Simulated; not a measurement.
{"formula": "Rb5As2Br2", "space_group": "Cmce", "property": "effective masses", "method": {"name": "r²SCAN+rVV10 without spin–orbit coupling or phonons, as the bare bands' conductivity masses, averaged over each edge's carriers at 300 K", "program": "The DFT code and BoltzTraP2 26.3.1", "known_error": "We have no test on magnets or on bands as narrow as its holes', whose masses depend strongly on the functional, and whose real carriers often hop as small polarons."}, "notes": ["A carrier's mass is the harmonic mean over directions.", "The distance to the next band is the least at one k-point, among the states within 0.1 eV of the edge.", "The moments are held in their order, which a real crystal may have lost at 300 K. Another order, even of nearly the same energy, can halve or double a heavy mass.", "Values are capped at 50 mₑ. A heavier mass is only rough, and the interpolation's noise can make it far too light.", "Coordinates of k are in the reciprocal axes of the conventional cell.", "The remaining notes are on the crystal's structure and ground state.", "r²SCAN+rVV10 can choose the wrong magnetic order, or give one to a crystal that really has none."], "caution": "Some of these results are doubtful; see the notes after them.", "structure": {"cell": {"a": 17.799, "b": 8.672, "c": 8.692}, "sites": [["Rb", "4a", 0, 0, 0], ["Rb", "16g", 0.1398, 0.1748, 0.3266], ["As", "8f", 0, 0.0983, 0.5984], ["Br", "8d", 0.2057, 0, 0]], "relaxed_in": "r²SCAN+rVV10", "starting_structure": "a calculated one from the Alexandria database"}, "values": {"electron_mass_mₑ": 2.0, "electron_masses_by_direction_mₑ": {"along b": 1.3, "along c": 1.3, "along a": "over 50"}, "electron_density_of_states_mass_mₑ": 3.2, "effective_density_of_conduction_states_at_300_K_per_cm3": 1.5e+20, "conduction_bottom_at": "zone-boundary point k = (1, 0, 0)", "distance_to_the_next_conduction_band_of_its_spin_eV": 1.11, "hole_mass_mₑ": 33, "hole_masses_by_direction_mₑ": {"along c": 23, "along b": 26, "along a": "over 50"}, "hole_density_of_states_mass_mₑ": 12, "effective_density_of_valence_states_at_300_K_per_cm3": 1e+21, "valence_top_at": "zone-boundary point k = (0.5, 0.5, 0.5)", "distance_to_the_next_valence_band_of_its_spin_eV": 0.13}, "ground_state": {"method": "r²SCAN+rVV10", "program": "dft", "energy_above_hull_meV_per_atom": 10, "magnetic_order": "antiferromagnetic"}, "notes_on_the_results": {"notes": ["Electrons, whose edge lies at the zone-boundary point k = (1, 0, 0): 1.30 mₑ along b, 1.33 along c and 11000 along a, with a harmonic mean of 1.97. Their density-of-states mass, with all bands and valleys, is 3.25 mₑ. At the edge's own wavevector, the next band of its spin lies 1.97 eV higher. Among the states within 0.1 eV of the edge, that vertical distance falls to about 1.11 eV.", "Holes, whose edge lies at the zone-boundary point k = (0.5, 0.5, 0.5): 22.6 mₑ along c, 25.5 along b and 120 along a, with a harmonic mean of 32.7. Their density-of-states mass, with all bands and valleys, is 11.8 mₑ. At the edge's own wavevector, the next band of its spin lies 0.14 eV lower. Among the states within 0.1 eV of the edge, that vertical distance falls to about 0.13 eV.", "The gap of these bands, 0.17 eV, is well under HSE06's, 0.64, so their edges may be other states than the real ones, or have other shapes.", "The remaining notes are on the crystal's structure and ground state.", "In r²SCAN+rVV10, a gap as narrow as this crystal's is often half the real one, or less."]}, "run_times": {"this_property": ["r²SCAN+rVV10 single point with band energies, 6 runs (18 atoms, 72 k-points, spin-polarised): from 16 s (bands at 2 k-points) to 94 s (bands at 320 k-points) on 16 vCPUs, summing to 4.4 min.", "BoltzTraP2, band interpolation and Boltzmann transport (18 atoms, 8 bands, 369 irreducible k-points): 3 s on 4 vCPUs (AMD EPYC).", "Together these used 70 vCPU-minutes."]}}